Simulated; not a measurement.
{"material": "GaN with Zn on 25% of the cation sites and Si on 25% of the cation sites, stress-free", "wanted": "its permittivity, stiffness and piezoelectric constants", "series": ["GaN with 12 X on cation sites and 12 Si on cation sites, in a cell of 48 formula units, stress-free: the element X changes", "GaN with 12 Zn on cation sites and 12 X on cation sites, in a cell of 48 formula units, stress-free: the element X changes", "GaN with n Zn on cation sites and n Si on cation sites, in a cell of 48 formula units, stress-free: the number n changes"], "method": "Plane-wave PAW DFT in our DFT code, at 0 K, in a neutral periodic cell of 48 formula units, Ga24Zn12Si12N48, with a smooth cutoff centred at 570 eV (510 in HSE06). Structures were searched with the learned potential PET-MAD, and relaxed on the forces of r²SCAN+rVV10. The cations are in one fixed quasi-random arrangement. The cell's a and c are relaxed, and it keeps its hexagonal shape. Values in r²SCAN, PBEsol, LDA and HSE06 are each relaxed again in that functional, on its own lattice. Gaps are between the last filled and the first empty level on four k-points that include Γ, after a search for lower electronic states. Optical permittivities and Born charges are by perturbation theory, on k-points that our DFT code refines. The ions' harmonic response, the stiffness and the Berry phases are by finite differences on a shifted 2×2×2 k-mesh, and in HSE06 on those four points.", "definitions": "Permittivities are relative and at fixed strain, stiffnesses are at fixed field, and piezoelectric constants are the proper ones. All are those of one domain, with no part from moving walls, hopping defects or a change of phase. Axis 3 is c, from a cation to the anion that it bonds along c, and the tensors are averaged about it. d33f = e33/C33 and e31f = e31 − e33·C13/C33 are a clamped film's, kt² = e33²/(e33² + ε₀·ε33·C33), and the sound speed is the longitudinal one at open circuit. The effective polar frequency is that at which one vibration with all the Born charges' strength would give the ions' part of the permittivity. The shifts are means along axis 3, for a field or a strain along it, and linearity is tested only there. Coordinations are Hoppe's effective ones.", "known_errors": ["Mean errors of r²SCAN+rVV10 against measurements at room temperature, with marks that were set beforehand: undoped wurtzites' stiffness, 5% on 15 values (mark 10%); undoped wurtzites' piezoelectric constants, 17% on 6 values (mark 20%); undoped wurtzites' static permittivity, 8% on 5 values (mark 15%); d33 in wurtzite alloys other than AlScN, 57% on 4 values (mark 30%), which misses; their gain in d33, 37% on 6 changes with doping (mark 50%); wurtzites' optical permittivity, 12% on 11 values (mark 10%) and 37% on 5 changes with doping (mark 50%), which misses.", "For GaN alone, the sizes were off by these amounts: static permittivity +0 to +1% (2 values); stiffness −2 to +5% (5 values); optical permittivity +1% (1 value).", "Most alloys' measured values are films' or resonators', and laboratories differ by up to about half, so that error may not all be the method's. Strained films, GaN's piezoelectric constants and hosts other than AlN, GaN and ZnO weren't checked against measurements.", "Against denser k-meshes, in three alloys, the semilocal permittivities, stiffnesses and e33 moved by 0.2% at most, and the shears' e by under 2%.", "In 8 polar cells VASP, along our DFT code's patterns of shifts, differed on average by 12.6% in the ions' part of ε33, 1.2% in e33 and 0.3% in C33.", "In 12 nitride alloys, the standard deviation between two or three quasi-random arrangements was 0 to 8% in e33, 1 to 12% in d33f and 0 to 5% in ε33."], "phases": {"wurtzite": {"static_permittivity_33": {"r²SCAN+rVV10": 10.76, "r²SCAN": 10.86, "PBEsol": 11.46, "LDA": 10.99, "HSE06": 10.52}, "static_permittivity_11": {"r²SCAN+rVV10": 10.05, "r²SCAN": 10.15, "PBEsol": 10.68, "LDA": 10.28, "HSE06": 9.82}, "optical_permittivity_33": {"r²SCAN+rVV10": 5.4, "r²SCAN": 5.39, "PBEsol": 5.92, "LDA": 5.75, "HSE06": 5.08}, "optical_permittivity_11": {"r²SCAN+rVV10": 5.24, "r²SCAN": 5.23, "PBEsol": 5.73, "LDA": 5.57, "HSE06": 4.94}, "e33_C_per_m2": {"r²SCAN+rVV10": 0.79, "r²SCAN": 0.73, "PBEsol": 0.78, "LDA": 0.84, "HSE06": 0.77}, "e31_C_per_m2": {"r²SCAN+rVV10": -0.39, "r²SCAN": -0.35, "PBEsol": -0.39, "LDA": -0.43, "HSE06": -0.36}, "e15_C_per_m2": {"r²SCAN+rVV10": -0.28, "r²SCAN": -0.25, "PBEsol": -0.28, "LDA": -0.31, "HSE06": -0.26}, "d33_pm_per_V": {"r²SCAN+rVV10": 2.7, "r²SCAN": 2.5, "PBEsol": 2.8, "LDA": 2.8, "HSE06": 2.6}, "d31_pm_per_V": {"r²SCAN+rVV10": -1.4, "r²SCAN": -1.2, "PBEsol": -1.5, "LDA": -1.5, "HSE06": -1.3}, "d15_pm_per_V": {"r²SCAN+rVV10": -3.0, "r²SCAN": -2.6, "PBEsol": -3.1, "LDA": -3.3, "HSE06": -2.6}, "d33f_pm_per_V": {"r²SCAN+rVV10": 1.98, "r²SCAN": 1.85, "PBEsol": 2.06, "LDA": 2.06, "HSE06": 1.95}, "e31f_C_per_m2": {"r²SCAN+rVV10": -0.59, "r²SCAN": -0.54, "PBEsol": -0.6, "LDA": -0.65, "HSE06": -0.55}, "thickness_coupling_kt2_percent": {"r²SCAN+rVV10": 1.6, "r²SCAN": 1.4, "PBEsol": 1.6, "LDA": 1.7, "HSE06": 1.6}, "C33_GPa": {"r²SCAN+rVV10": 400, "r²SCAN": 395, "PBEsol": 380, "LDA": 408, "HSE06": 395}, "C11_GPa": {"r²SCAN+rVV10": 355, "r²SCAN": 351, "PBEsol": 335, "LDA": 358, "HSE06": 354}, "C12_GPa": {"r²SCAN+rVV10": 135, "r²SCAN": 130, "PBEsol": 128, "LDA": 138, "HSE06": 130}, "C13_GPa": {"r²SCAN+rVV10": 104, "r²SCAN": 100, "PBEsol": 100, "LDA": 108, "HSE06": 101}, "C44_GPa": {"r²SCAN+rVV10": 96, "r²SCAN": 96, "PBEsol": 90, "LDA": 94, "HSE06": 99}, "sound_speed_along_c_km_per_s": {"r²SCAN+rVV10": 8.58, "r²SCAN": 8.54, "PBEsol": 8.37, "LDA": 8.56, "HSE06": 8.54}, "gap_eV": {"r²SCAN+rVV10": 1.75, "r²SCAN": 1.75, "PBEsol": 1.31, "LDA": 1.52, "HSE06": 2.72}, "lattice_constants_A": {"r²SCAN+rVV10": [3.133, 5.099], "r²SCAN": [3.14, 5.109], "PBEsol": [3.137, 5.11], "LDA": [3.108, 5.067], "HSE06": [3.142, 5.102]}, "what_explains_them_in_r²SCAN+rVV10": {"c_over_a": 1.628, "mean_u": 0.3758, "least_and_most_buckling_of_a_column_A": [0.54, 0.81], "volume_per_cation_site_A3": 21.68, "density_g_per_cm3": 5.534, "by_element": {"Ga": {"coordination": 3.9, "bond_A": 1.933, "bader_charge_e": 1.68, "born_charge_11_33_e": [2.69, 2.8], "shift_against_N_pm_per_MV_per_cm": 0.26, "shift_against_N_pm_per_percent_of_strain": 0.9}, "Zn": {"coordination": 3.9, "bond_A": 2.007, "bader_charge_e": 1.13, "born_charge_11_33_e": [1.89, 2.02], "shift_against_N_pm_per_MV_per_cm": 0.26, "shift_against_N_pm_per_percent_of_strain": 1.17}, "Si": {"coordination": 3.8, "bond_A": 1.761, "bader_charge_e": 3.14, "born_charge_11_33_e": [3.17, 3.26], "shift_against_N_pm_per_MV_per_cm": 0.17, "shift_against_N_pm_per_percent_of_strain": 0.37}, "N": {"coordination": 3.5, "bond_A": 1.88, "bader_charge_e": -1.91, "born_charge_11_33_e": [-2.61, -2.72]}}, "largest_shear_stress_that_the_held_shape_leaves_GPa": 0.4, "effective_polar_frequency_11_33_per_cm": [553, 546], "ions'_part_of_the_permittivity_33": {"linear": 5.36, "between fields of ±1 MV/cm": 5.36}, "with_the_ions_clamped": {"e33_C_per_m2": -0.82, "C33_GPa": 493}, "ions'_part_of_e33_C_per_m2": {"linear": 1.62, "between strains of ±0.5%": 1.62}}}}, "changes": {"from": "GaN, stress-free", "the wurtzite phase's static permittivity along c": {"r²SCAN+rVV10": 0.22, "r²SCAN": 0.23, "PBEsol": 0.27, "LDA": 0.29, "HSE06": 0.24, "methods_agree_on_the_sign": "yes"}, "the wurtzite phase's e33, in C/m²": {"r²SCAN+rVV10": 0.0, "r²SCAN": 0.0, "PBEsol": 0.03, "LDA": 0.03, "HSE06": 0.0, "methods_agree_on_the_sign": "too close to tell"}, "the wurtzite phase's d33 with its plane clamped, in pm/V": {"r²SCAN+rVV10": 0.02, "r²SCAN": 0.03, "PBEsol": 0.1, "LDA": 0.08, "HSE06": 0.03, "methods_agree_on_the_sign": "too close to tell"}, "the wurtzite phase's thickness coupling kt², in %": {"r²SCAN+rVV10": 0.0, "r²SCAN": 0.0, "PBEsol": 0.1, "LDA": 0.0, "HSE06": 0.0, "methods_agree_on_the_sign": "too close to tell"}, "the wurtzite phase's C33, in GPa": {"r²SCAN+rVV10": -4, "r²SCAN": -4, "PBEsol": -2, "LDA": -1, "HSE06": -6, "methods_agree_on_the_sign": "too close to tell"}}, "r²SCAN+rVV10_structure_of_the_wurtzite_phase": {"cell_A": [[9.399, 0.0, 0.0], [0.0, 10.854, 0.0], [0.0, 0.0, 10.199]], "fractional_positions": {"Ga": "0.9997 0.9924 0.9978; 0.1721 0.2497 0.0011; 0.0038 0.9984 0.5030; 0.1714 0.2491 0.5036; 0.0013 0.1650 0.7496; 0.1669 0.4175 0.7479; 0.9970 0.6670 0.2446; 0.0054 0.5023 0.5014; 0.0040 0.6693 0.7515; 0.3281 0.1617 0.2464; 0.4967 0.4170 0.2506; 0.4941 0.2482 0.5026; 0.5002 0.9254 0.2498; 0.4983 0.9138 0.7514; 0.8353 0.2502 0.0015; 0.6650 0.0002 0.5009; 0.8367 0.2484 0.4981; 0.6647 0.1680 0.7521; 0.8335 0.4175 0.7494; 0.6641 0.4991 0.0000; 0.8304 0.9226 0.2511; 0.6636 0.5001 0.5019; 0.8349 0.7561 0.5010; 0.6633 0.6695 0.7484", "Zn": "0.0061 0.1618 0.2499; 0.1689 0.4158 0.2506; 0.1654 0.9180 0.2494; 0.1689 0.9121 0.7524; 0.3337 0.9958 0.9953; 0.3301 0.9985 0.5068; 0.3386 0.1656 0.7541; 0.5000 0.4140 0.7533; 0.3318 0.4990 0.0001; 0.3344 0.6691 0.7462; 0.6655 0.0001 0.9983; 0.8276 0.7532 0.9973", "Si": "0.0022 0.4993 0.0002; 0.1739 0.7456 0.0018; 0.1614 0.7535 0.5009; 0.5024 0.2506 0.0010; 0.4953 0.7472 0.9949; 0.3345 0.6617 0.2448; 0.3316 0.4976 0.5046; 0.5005 0.7535 0.4952; 0.6663 0.1724 0.2488; 0.8308 0.4198 0.2478; 0.6646 0.6672 0.2495; 0.8350 0.9203 0.7511", "N": "0.9912 0.9926 0.1820; 0.1710 0.2513 0.1849; 0.0029 0.1664 0.4445; 0.1791 0.4279 0.4464; 0.9835 0.9956 0.6920; 0.1626 0.2524 0.6908; 0.0008 0.1650 0.9401; 0.1491 0.4221 0.9412; 0.9783 0.4964 0.1765; 0.1801 0.7287 0.1784; 0.0094 0.6718 0.4359; 0.1606 0.8987 0.4435; 0.9963 0.5036 0.6876; 0.1610 0.7410 0.6662; 0.0201 0.6561 0.9497; 0.1589 0.8923 0.9487; 0.3380 0.9972 0.1898; 0.5145 0.2491 0.1832; 0.3340 0.1696 0.4328; 0.4874 0.4268 0.4413; 0.3388 0.9951 0.6965; 0.5098 0.2482 0.6819; 0.3508 0.1782 0.9521; 0.5050 0.4041 0.9546; 0.3420 0.5136 0.1983; 0.5015 0.7354 0.1837; 0.3346 0.6705 0.4314; 0.5080 0.9001 0.4360; 0.3311 0.4994 0.6719; 0.5076 0.7492 0.6624; 0.3346 0.6798 0.9473; 0.5057 0.8937 0.9411; 0.6674 0.0196 0.1977; 0.8109 0.2672 0.1953; 0.6653 0.1705 0.4224; 0.8352 0.4228 0.4213; 0.6788 0.9942 0.6924; 0.8324 0.2520 0.6875; 0.6582 0.1801 0.9431; 0.8448 0.4283 0.9435; 0.6767 0.5094 0.2014; 0.8141 0.7455 0.1990; 0.6517 0.6714 0.4256; 0.8320 0.9188 0.4389; 0.6751 0.5069 0.6855; 0.8337 0.7626 0.6939; 0.6433 0.6647 0.9398; 0.8348 0.9175 0.9189"}}, "run_times": ["one phase's search with PET-MAD, and its r²SCAN+rVV10 relaxations in our DFT code, 2 runs (96 atoms): 86 to 135 s each on 8 vCPUs (AMD EPYC).", "r²SCAN+rVV10 relaxations and responses to fields and strains, for 1 phase, in our DFT code (96 atoms): 117 s on one H200.", "the phases relaxed again in r²SCAN, in our DFT code, with steps from PET-MAD (96 atoms): 52 s on 8 vCPUs (AMD EPYC).", "r²SCAN relaxations and responses to fields and strains, for 1 phase, in our DFT code (96 atoms): 77 s on one H200.", "the phases relaxed again in PBEsol, in our DFT code, with steps from PET-MAD (96 atoms): 53 s on 8 vCPUs (AMD EPYC).", "PBEsol relaxations and responses to fields and strains, for 1 phase, in our DFT code (96 atoms): 70 s on one H200.", "the phases relaxed again in LDA, in our DFT code, with steps from PET-MAD (96 atoms): 55 s on 8 vCPUs (AMD EPYC).", "LDA relaxations and responses to fields and strains, for 1 phase, in our DFT code (96 atoms): 63 s on one H200.", "HSE06 relaxations and responses to fields and strains, for 1 phase, in our DFT code (96 atoms): 210 s on one H200."]}